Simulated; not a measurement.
{"formula": "SrTb2S4", "space_group": "Pnma", "property": "infrared spectrum", "method": {"name": "r²SCAN, from the harmonic vibrations at Γ and the Born charges", "program": "our DFT code", "known_error": "In our tests of r²SCAN on 200 measured infrared and Raman lines of 41 crystals, half of the frequencies were within 1.6% and nine in ten within 7%, soft ones worst, but no intensity was compared with a measurement; none of those tests used our PAW files with 4f in the core."}, "notes": ["By symmetry, the optical modes are 14Ag + 7B1g + 14B2g + 7B3g, seen in Raman spectra alone; 13B1u + 6B2u + 13B3u, seen in infrared spectra alone; and 7Au, seen in neither.", "Only a few kinds of bond are examined in naming a mode's motion, so it may also stretch others.", "The lines are at their harmonic, transverse frequencies. Stability away from Γ wasn't calculated. Intensities are areas, averaged over directions and for a mole of the formula as it's written. A relative one has the largest as 100, and is null where symmetry forbids the line. Brackets give the direction of the field that is absorbed. Only the main shares of the kinetic energy are given.", "The remaining notes are on the crystal's structure and ground state.", "Tb is calculated as trivalent, with its 4f electrons held in the core, so their moment and levels are left out. Its PAW file is pslibrary's, regenerated with an added f projector that was set by agreement with VASP.", "The gap in r²SCAN is usually too narrow, but the 4f levels that are left out, above all Pr's and Tb's, can really lie inside a wide gap, and make the real one narrower still."], "values": {"infrared_active_lines": 32, "strongest_line_cm-1": 184, "its_intensity_km_per_mol": 1174, "total_intensity_km_per_mol": 3331, "highest_polar_longitudinal_frequency_cm-1": 351, "lines": [{"frequency_cm-1": 39, "symmetry": "B3u (∥ a)", "relative_intensity": 1, "raman_active": false, "kinetic_energy": "Tb 66%, S 27%"}, {"frequency_cm-1": 39, "symmetry": "Ag", "relative_intensity": null, "raman_active": true, "kinetic_energy": "Tb 69%, S 21%"}, {"frequency_cm-1": 48, "symmetry": "Au", "relative_intensity": null, "raman_active": false, "kinetic_energy": "Tb 79%, S 18%"}, {"frequency_cm-1": 51, "symmetry": "Au", "relative_intensity": null, "raman_active": false, "kinetic_energy": "Tb 84%"}, {"frequency_cm-1": 52, "symmetry": "B1u (∥ c)", "relative_intensity": 0, "raman_active": false, "kinetic_energy": "Tb 62%, Sr 21%, S 17%"}, {"frequency_cm-1": 56, "symmetry": "B1g", "relative_intensity": null, "raman_active": true, "kinetic_energy": "Tb 73%"}, {"frequency_cm-1": 58, "symmetry": "B2u (∥ b)", "relative_intensity": 0, "raman_active": false, "kinetic_energy": "Tb 88%"}, {"frequency_cm-1": 62, "symmetry": "B2g", "relative_intensity": null, "raman_active": true, "kinetic_energy": "Tb 65%, Sr 26%"}, {"frequency_cm-1": 63, "symmetry": "B3u (∥ a)", "relative_intensity": 0, "raman_active": false, "kinetic_energy": "Tb 53%, Sr 29%, S 18%"}, {"frequency_cm-1": 64, "symmetry": "B3g", "relative_intensity": null, "raman_active": true, "kinetic_energy": "Tb 90%"}, {"frequency_cm-1": 70, "symmetry": "B3g", "relative_intensity": null, "raman_active": true, "kinetic_energy": "Tb 80%"}, {"frequency_cm-1": 72, "symmetry": "B1g", "relative_intensity": null, "raman_active": true, "kinetic_energy": "Tb 87%"}, {"frequency_cm-1": 73, "symmetry": "B1u (∥ c)", "relative_intensity": 0, "raman_active": false, "kinetic_energy": "Tb 65%, Sr 23%"}, {"frequency_cm-1": 78, "symmetry": "Ag", "relative_intensity": null, "raman_active": true, "kinetic_energy": "Sr 68%, Tb 27%"}, {"frequency_cm-1": 79, "symmetry": "B2g", "relative_intensity": null, "raman_active": true, "kinetic_energy": "Tb 77%"}, {"frequency_cm-1": 82, "symmetry": "Ag", "relative_intensity": null, "raman_active": true, "kinetic_energy": "Sr 50%, Tb 39%"}, {"frequency_cm-1": 85, "symmetry": "Au", "relative_intensity": null, "raman_active": false, "kinetic_energy": "Sr 92%"}, {"frequency_cm-1": 86, "symmetry": "B3g", "relative_intensity": null, "raman_active": true, "kinetic_energy": "Sr 87%"}, {"frequency_cm-1": 86, "symmetry": "B1g", "relative_intensity": null, "raman_active": true, "kinetic_energy": "Sr 79%, Tb 20%"}, {"frequency_cm-1": 89, "symmetry": "B2u (∥ b)", "relative_intensity": 0, "raman_active": false, "kinetic_energy": "Sr 77%, Tb 22%"}, {"frequency_cm-1": 93, "symmetry": "B1u (∥ c)", "relative_intensity": 0, "raman_active": false, "kinetic_energy": "Tb 76%, S 18%"}, {"frequency_cm-1": 98, "symmetry": "B3u (∥ a)", "relative_intensity": 8, "raman_active": false, "kinetic_energy": "Sr 53%, Tb 31%, S 17%"}, {"frequency_cm-1": 99, "symmetry": "B2g", "relative_intensity": null, "raman_active": true, "kinetic_energy": "Sr 47%, S 33%, Tb 20%"}, {"frequency_cm-1": 103, "symmetry": "Ag", "relative_intensity": null, "raman_active": true, "kinetic_energy": "Tb 67%, S 28%"}, {"frequency_cm-1": 110, "symmetry": "B3u (∥ a)", "relative_intensity": 6, "raman_active": false, "kinetic_energy": "Tb 60%, Sr 22%, S 19%"}, {"frequency_cm-1": 115, "symmetry": "Ag", "relative_intensity": null, "raman_active": true, "kinetic_energy": "Tb 64%, S 27%"}, {"frequency_cm-1": 116, "symmetry": "B2g", "relative_intensity": null, "raman_active": true, "kinetic_energy": "Tb 46%, S 36%, Sr 18%"}, {"frequency_cm-1": 120, "symmetry": "B1u (∥ c)", "relative_intensity": 4, "raman_active": false, "kinetic_energy": "Sr 60%, S 30%"}, {"frequency_cm-1": 124, "symmetry": "B2g", "relative_intensity": null, "raman_active": true, "kinetic_energy": "Sr 53%, Tb 34%"}, {"frequency_cm-1": 131, "symmetry": "B1u (∥ c)", "relative_intensity": 2, "raman_active": false, "kinetic_energy": "Sr 47%, Tb 34%, S 19%"}, {"frequency_cm-1": 132, "symmetry": "B3u (∥ a)", "relative_intensity": 3, "raman_active": false, "kinetic_energy": "S 50%, Sr 25%, Tb 25%"}, {"frequency_cm-1": 135, "symmetry": "B2g", "relative_intensity": null, "raman_active": true, "kinetic_energy": "S 43%, Tb 43%"}, {"frequency_cm-1": 139, "symmetry": "B1u (∥ c)", "relative_intensity": 0, "raman_active": false, "kinetic_energy": "S 63%, Sr 23%"}, {"frequency_cm-1": 139, "symmetry": "B2g", "relative_intensity": null, "raman_active": true, "kinetic_energy": "Tb 69%, Sr 22%"}, {"frequency_cm-1": 140, "symmetry": "B3u (∥ a)", "relative_intensity": 2, "raman_active": false, "kinetic_energy": "Sr 44%, Tb 32%, S 23%"}, {"frequency_cm-1": 148, "symmetry": "Ag", "relative_intensity": null, "raman_active": true, "kinetic_energy": "Tb 44%, S 40%, Sr 16%"}, {"frequency_cm-1": 153, "symmetry": "Ag", "relative_intensity": null, "raman_active": true, "kinetic_energy": "Sr 41%, Tb 34%, S 26%"}, {"frequency_cm-1": 183, "symmetry": "Au", "relative_intensity": null, "raman_active": false, "kinetic_energy": "S 85%, Tb 15%", "motion": "stretches Tb–S"}, {"frequency_cm-1": 184, "symmetry": "B2u (∥ b)", "relative_intensity": 100, "raman_active": false, "kinetic_energy": "S 77%, Tb 17%", "motion": "stretches Tb–S"}, {"frequency_cm-1": 185, "symmetry": "B1u (∥ c)", "relative_intensity": 59, "raman_active": false, "kinetic_energy": "S 75%, Tb 24%", "motion": "stretches Tb–S"}, {"frequency_cm-1": 190, "symmetry": "B2u (∥ b)", "relative_intensity": 1, "raman_active": false, "kinetic_energy": "S 91%", "motion": "stretches Tb–S"}, {"frequency_cm-1": 190, "symmetry": "Au", "relative_intensity": null, "raman_active": false, "kinetic_energy": "S 87%", "motion": "stretches Tb–S"}, {"frequency_cm-1": 190, "symmetry": "B3u (∥ a)", "relative_intensity": 0, "raman_active": false, "kinetic_energy": "S 84%, Tb 15%"}, {"frequency_cm-1": 194, "symmetry": "B1g", "relative_intensity": null, "raman_active": true, "kinetic_energy": "S 87%", "motion": "stretches Tb–S"}, {"frequency_cm-1": 195, "symmetry": "Ag", "relative_intensity": null, "raman_active": true, "kinetic_energy": "S 72%, Tb 27%"}, {"frequency_cm-1": 198, "symmetry": "B3g", "relative_intensity": null, "raman_active": true, "kinetic_energy": "S 91%", "motion": "stretches Tb–S"}, {"frequency_cm-1": 201, "symmetry": "B3u (∥ a)", "relative_intensity": 43, "raman_active": false, "kinetic_energy": "S 85%", "motion": "stretches Tb–S"}, {"frequency_cm-1": 203, "symmetry": "B1u (∥ c)", "relative_intensity": 4, "raman_active": false, "kinetic_energy": "S 80%, Tb 20%", "motion": "stretches Tb–S"}, {"frequency_cm-1": 208, "symmetry": "B3g", "relative_intensity": null, "raman_active": true, "kinetic_energy": "S 93%", "motion": "stretches Tb–S"}, {"frequency_cm-1": 210, "symmetry": "B1g", "relative_intensity": null, "raman_active": true, "kinetic_energy": "S 94%", "motion": "stretches Tb–S"}, {"frequency_cm-1": 212, "symmetry": "B2u (∥ b)", "relative_intensity": 0, "raman_active": false, "kinetic_energy": "S 99%", "motion": "stretches Tb–S"}, {"frequency_cm-1": 213, "symmetry": "Au", "relative_intensity": null, "raman_active": false, "kinetic_energy": "S 97%", "motion": "stretches Tb–S"}, {"frequency_cm-1": 214, "symmetry": "B2g", "relative_intensity": null, "raman_active": true, "kinetic_energy": "S 90%", "motion": "stretches Tb–S"}, {"frequency_cm-1": 218, "symmetry": "Ag", "relative_intensity": null, "raman_active": true, "kinetic_energy": "S 92%", "motion": "stretches Tb–S"}, {"frequency_cm-1": 218, "symmetry": "B2g", "relative_intensity": null, "raman_active": true, "kinetic_energy": "S 88%", "motion": "stretches Tb–S"}, {"frequency_cm-1": 220, "symmetry": "B3g", "relative_intensity": null, "raman_active": true, "kinetic_energy": "S 98%", "motion": "stretches Tb–S"}, {"frequency_cm-1": 220, "symmetry": "B1g", "relative_intensity": null, "raman_active": true, "kinetic_energy": "S 100%", "motion": "stretches Tb–S"}, {"frequency_cm-1": 221, "symmetry": "B3u (∥ a)", "relative_intensity": 5, "raman_active": false, "kinetic_energy": "S 84%, Tb 16%", "motion": "stretches Tb–S"}, {"frequency_cm-1": 224, "symmetry": "Ag", "relative_intensity": null, "raman_active": true, "kinetic_energy": "S 94%", "motion": "stretches Tb–S"}, {"frequency_cm-1": 226, "symmetry": "B2g", "relative_intensity": null, "raman_active": true, "kinetic_energy": "S 94%"}, {"frequency_cm-1": 237, "symmetry": "B3g", "relative_intensity": null, "raman_active": true, "kinetic_energy": "S 95%", "motion": "stretches Tb–S"}, {"frequency_cm-1": 237, "symmetry": "Au", "relative_intensity": null, "raman_active": false, "kinetic_energy": "S 96%", "motion": "stretches Tb–S"}, {"frequency_cm-1": 237, "symmetry": "B1g", "relative_intensity": null, "raman_active": true, "kinetic_energy": "S 95%", "motion": "stretches Tb–S"}, {"frequency_cm-1": 238, "symmetry": "B2u (∥ b)", "relative_intensity": 2, "raman_active": false, "kinetic_energy": "S 96%", "motion": "stretches Tb–S"}, {"frequency_cm-1": 239, "symmetry": "B1u (∥ c)", "relative_intensity": 9, "raman_active": false, "kinetic_energy": "S 92%", "motion": "stretches Tb–S"}, {"frequency_cm-1": 240, "symmetry": "B1u (∥ c)", "relative_intensity": 13, "raman_active": false, "kinetic_energy": "S 90%", "motion": "stretches Tb–S"}, {"frequency_cm-1": 251, "symmetry": "Ag", "relative_intensity": null, "raman_active": true, "kinetic_energy": "S 93%", "motion": "stretches Tb–S"}, {"frequency_cm-1": 257, "symmetry": "B2g", "relative_intensity": null, "raman_active": true, "kinetic_energy": "S 96%", "motion": "stretches Tb–S"}, {"frequency_cm-1": 258, "symmetry": "Ag", "relative_intensity": null, "raman_active": true, "kinetic_energy": "S 95%", "motion": "stretches Tb–S"}, {"frequency_cm-1": 259, "symmetry": "B3u (∥ a)", "relative_intensity": 10, "raman_active": false, "kinetic_energy": "S 97%", "motion": "stretches Tb–S"}, {"frequency_cm-1": 277, "symmetry": "B3u (∥ a)", "relative_intensity": 1, "raman_active": false, "kinetic_energy": "S 91%", "motion": "stretches Tb–S"}, {"frequency_cm-1": 279, "symmetry": "B1u (∥ c)", "relative_intensity": 0, "raman_active": false, "kinetic_energy": "S 90%", "motion": "stretches Tb–S"}, {"frequency_cm-1": 282, "symmetry": "B2g", "relative_intensity": null, "raman_active": true, "kinetic_energy": "S 92%", "motion": "stretches Tb–S"}, {"frequency_cm-1": 282, "symmetry": "Ag", "relative_intensity": null, "raman_active": true, "kinetic_energy": "S 99%", "motion": "stretches Tb–S"}, {"frequency_cm-1": 295, "symmetry": "B1u (∥ c)", "relative_intensity": 0, "raman_active": false, "kinetic_energy": "S 95%", "motion": "stretches Tb–S"}, {"frequency_cm-1": 299, "symmetry": "B3u (∥ a)", "relative_intensity": 0, "raman_active": false, "kinetic_energy": "S 83%", "motion": "stretches Tb–S"}, {"frequency_cm-1": 303, "symmetry": "B2g", "relative_intensity": null, "raman_active": true, "kinetic_energy": "S 93%", "motion": "stretches Tb–S"}, {"frequency_cm-1": 330, "symmetry": "B3u (∥ a)", "relative_intensity": 0, "raman_active": false, "kinetic_energy": "S 98%", "motion": "stretches Tb–S"}, {"frequency_cm-1": 332, "symmetry": "B1u (∥ c)", "relative_intensity": 6, "raman_active": false, "kinetic_energy": "S 95%", "motion": "stretches Tb–S"}, {"frequency_cm-1": 338, "symmetry": "Ag", "relative_intensity": null, "raman_active": true, "kinetic_energy": "S 95%", "motion": "stretches Tb–S"}, {"frequency_cm-1": 346, "symmetry": "B2g", "relative_intensity": null, "raman_active": true, "kinetic_energy": "S 92%", "motion": "stretches Tb–S"}]}, "structure": {"cell": {"a": 12.038, "b": 4.007, "c": 14.391}, "sites": [["Sr", "4c", 0.2428, 0.25, 0.1614], ["Tb", "4c", 0.0691, 0.25, 0.39], ["Tb", "4c", 0.0807, 0.25, 0.8988], ["S", "4c", 0.0852, 0.25, 0.579], ["S", "4c", 0.2922, 0.25, 0.8242], ["S", "4c", 0.3692, 0.25, 0.5268], ["S", "4c", 0.478, 0.25, 0.284]], "relaxed_in": "r²SCAN", "starting_structure": "a calculated one from the Materials Project"}, "ground_state": {"method": "r²SCAN", "program": "our DFT code", "energy_above_hull_meV_per_atom": 0, "magnetic_order_without_4f_moments": "none"}, "notes_on_the_results": {"notes": ["The Born charges, as means over directions and each element's atoms, are 2.61 for Sr, 3.89 for Tb and −2.60 for S. A line's dipole needn't follow from the mean Born charges, since their principal values run from −3.57 to −1.79 for S."]}, "run_times": {"this_property": ["Our DFT code, r²SCAN DFPT Γ-point phonons, permittivity and Born charges with their ground state (28 atoms, 24 k-points, 160-point k-mesh for the field's response in a reduced basis): 25 min on 16 vCPUs (AMD EPYC)."]}}